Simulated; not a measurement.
{"formula": "EuGa2Se4", "space_group": "Fddd", "property": "the gap and the moments in HISS, a hybrid with two range separations", "method": {"name": "a middle-range hybrid, starting from the crystal as relaxed in r²SCAN+rVV10", "program": "our DFT code", "run_in": "HISS", "in_general": "HISS has exact exchange only at middle range (Lucero et al., 2012). Spin–orbit coupling and zero-point motion are left out. Allowing for those, in our tests it usually beat HSE06 in main-group semiconductors above 1.5 eV (tetrahedral ones mostly within 0.3), copper and silver halides, and wide-gap ionic crystals, though there it stays too narrow. Narrower gaps were too wide, and transition-metal oxides' by up to 3 eV. Our DFT code gives the levels and the moments, and our own scripts find the band edges among them.", "caveats": ["With divalent europium a hybrid's gap can depend on the code. In HSE06, on the same structures of 18 such crystals, VASP's gap was 6 to about 75% narrower than that of our DFT code, with a median of 13%. The difference was mostly about 0.2 eV, so it matters most in narrow gaps. Our DFT code is probably nearer to HSE06's own result, since its all-electron and PAW gaps agreed within 3% in three such crystals, though no independent code has confirmed that.", "The authors of HISS fitted its three parameters partly to the band gaps of a small set of solids, and this crystal may have been among them."]}, "notes": ["Our DFT code calculated the crystal as relaxed in r²SCAN+rVV10, with no atom moved and in its magnetic order, in HISS, which has exact exchange only at middle range, on PBE: at most 36%, where two electrons are 0.8 Å apart, and none where they meet or are far apart."], "values": {"band_gap_by_HISS_in_eV": 2.7, "excess_of_the_least_direct_gap_over_the_band_gap_by_HISS_in_eV": 0}, "structure": {"origin_choice": 2, "cell": {"a": 12.751, "b": 21.216, "c": 21.424}, "sites": [["Eu", "8a", 0.125, 0.125, 0.125], ["Eu", "8b", 0.125, 0.125, 0.625], ["Eu", "16g", 0.125, 0.125, 0.373], ["Ga", "32h", 0.084, 0.3045, 0.2497], ["Ga", "32h", 0.1235, 0.2608, 0.7506], ["Se", "32h", 0.0013, 0.2501, 0.3362], ["Se", "32h", 0.0014, 0.2503, 0.6643], ["Se", "32h", -0.0005, 0.3429, 0.4988], ["Se", "32h", 0.015, 0.0823, 0.7512]], "relaxed_in": "r²SCAN+rVV10", "starting_structure": "a measured one from the Crystallography Open Database"}, "notes_on_the_results": {"notes": ["Band gap (HISS): 2.70 eV, direct, at Γ. Both edges belong to the spin of the negative moments. The conduction bands are as low at a point near k = (0, 0.38, 0), to within 0.01 eV. r²SCAN+rVV10's own gap is 0.28 eV, and direct. Here k is in the reciprocal axes of the conventional cell. With divalent europium the gap in other hybrids depends on the code: VASP's is usually narrower than our DFT code's.", "Moments in HISS: Eu1 6.94 (6.89 before), Eu2 6.94 (6.90 before), Eu3 6.94 (6.89 before) μB, with a net moment of 0.00 μB per formula unit."]}, "run_times": {"this_calculation": ["Our DFT code, HISS single point with band energies, 2 runs (56 atoms, 4 k-points, spin-polarised): 29 min (bands at 1 k-point) and 60 min (bands at 4 k-points) on 32 vCPUs (AMD EPYC)."]}}